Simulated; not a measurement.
{"formula": "Na2Fe(HPO3)2", "space_group": "Pnma", "property": "electric field gradients and quadrupole couplings", "method": {"name": "r²SCAN+U (U = 2.5 eV on Fe)", "program": "dft", "known_error": "In our tests on 74 crystals, none a known magnet or with a U, 83 quadrupole couplings lay typically 10% from the measured ones, but small ones can be far off, and in four salts with nearly degenerate d orbitals Fe's Mössbauer splittings were mostly 1.6 to 3 times too large."}, "notes": ["The gradients are for atoms at rest. Vzz is the tensor's principal value of largest size. A coupling is the size of eQVzz/h, for the isotope's tabulated quadrupole moment Q (Stone, IAEA, INDC(NDS)-0833, 2021). A site's number counts its element's sites in the structure's order.", "The gradients are those of the magnetic state, whose order, uneven filling of the orbitals or slight distortion can give a site a gradient or an asymmetry that the structure's symmetry forbids. Where it makes a site's atoms differ, the largest is given. An NQR line leaves out the hyperfine field of that order, which would split it.", "Our tests had no ²H. Where water or a CH₃, NH₃ or NH₄ group turns, a measured coupling is an average, and can be far smaller.", "The remaining notes are on the crystal's structure and ground state.", "In our tests on oxides, the gap in r²SCAN with a U missed measured ones by 0.5 eV on average, and was about as often too wide as too narrow.", "r²SCAN+U can choose the wrong magnetic order, or give one to a crystal that really has none."], "caution": "Some of these results are doubtful; see the notes after them.", "structure": {"cell": {"a": 12.046, "b": 5.466, "c": 9.208}, "sites": [["Na", "4c", 0.0953, 0.25, 0.2289], ["Na", "4c", 0.2199, 0.25, 0.8241], ["Fe", "4c", 0.3377, 0.25, 0.1365], ["H", "4c", 0.0775, 0.25, 0.4982], ["H", "4c", 0.4323, 0.25, 0.4902], ["P", "4c", 0.0161, 0.25, 0.6274], ["P", "4c", 0.3159, 0.25, 0.5047], ["O", "4c", 0.2661, 0.25, 0.3526], ["O", "4c", 0.3942, 0.25, 0.9151], ["O", "8d", 0.0517, 0.0211, 0.7113], ["O", "8d", 0.2119, 0.5176, 0.0899]], "relaxed_in": "r²SCAN+U (U = 2.5 eV on Fe)", "starting_structure": "a measured one from the Crystallography Open Database"}, "values": {"sites": {"Na1": {"Vzz_1e21_V_per_m2": 1.25, "asymmetry": 0.84, "Vzz_axis": "at 45° to its shortest bond (to O)", "isotope": "23Na", "quadrupole_coupling_size_MHz": 3.15, "highest_NQR_line_MHz": 1.75}, "Na2": {"Vzz_1e21_V_per_m2": -1.17, "asymmetry": 0.43, "Vzz_axis": "towards a neighbouring O", "isotope": "23Na", "quadrupole_coupling_size_MHz": 2.93, "highest_NQR_line_MHz": 1.51}, "Fe": {"Vzz_1e21_V_per_m2": 20.7, "asymmetry": 0.04}, "H1": {"Vzz_1e21_V_per_m2": 1.75, "asymmetry": 0.03, "isotope": "2H", "quadrupole_coupling_size_MHz": 0.121, "highest_NQR_line_MHz": 0.092}, "H2": {"Vzz_1e21_V_per_m2": 1.72, "asymmetry": 0.0, "isotope": "2H", "quadrupole_coupling_size_MHz": 0.119, "highest_NQR_line_MHz": 0.089}, "P1": {"Vzz_1e21_V_per_m2": 0.53, "asymmetry": 0.57}, "P2": {"Vzz_1e21_V_per_m2": 0.47, "asymmetry": 0.81}, "O1": {"Vzz_1e21_V_per_m2": 8.0, "asymmetry": 0.16, "isotope": "17O", "quadrupole_coupling_size_MHz": 4.95, "highest_NQR_line_MHz": 1.48}, "O2": {"Vzz_1e21_V_per_m2": 7.79, "asymmetry": 0.35, "isotope": "17O", "quadrupole_coupling_size_MHz": 4.82, "highest_NQR_line_MHz": 1.41}, "O3": {"Vzz_1e21_V_per_m2": 7.59, "asymmetry": 0.38, "isotope": "17O", "quadrupole_coupling_size_MHz": 4.7, "highest_NQR_line_MHz": 1.37}, "O4": {"Vzz_1e21_V_per_m2": 8.27, "asymmetry": 0.17, "isotope": "17O", "quadrupole_coupling_size_MHz": 5.12, "highest_NQR_line_MHz": 1.53}}}, "ground_state": {"method": "r²SCAN+U", "program": "dft", "energy_above_hull_meV_per_atom": 0, "magnetic_order": "antiferromagnetic"}, "notes_on_the_results": {"notes": ["Where the asymmetry is near 1, Vzz's sign and axis say little.", "The remaining notes are on the crystal's structure and ground state.", "The electrons with a U may settle in several states, and this is the lowest that a search found in this cell."]}, "run_times": {"this_property": ["r²SCAN+U single point with electric field gradients (104 atoms, 36 k-points, spin-polarised): 5.0 min on 16 vCPUs (AMD EPYC)."]}}